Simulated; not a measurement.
{"formula": "Mg14CoGa", "space_group": "Amm2", "property": "relaxed structure and formation energy", "method": {"name": "r²SCAN", "program": "dft", "known_error": "On magnetic metals in our tests, it missed measured formation enthalpies by 0.08 eV per atom and volumes by 2% on average. Its competing phases and elements may have used any of our builds. Put on one zero, their energies agreed within 0.13 meV per atom in nine of ten, but about one magnetic run in fifty ended in another state."}, "notes": ["A learned potential took the relaxation's first steps, and DFT finished it. No distortion of lower symmetry was looked for, except any that an order of spins or orbitals brings, so the crystal may be unstable against one.", "The hull is built from a list of measured and predicted phases of these elements, in the same method. Most of those were relaxed by a learned potential and then loosely by DFT, which in a few left the potential's cell as it was.", "In our tests the cohesive energies of 22 transition metals missed by 0.4 eV per atom on average, and a compound carries its elements' errors in proportion.", "The states at the Fermi level are averaged over about 0.1 eV.", "A label such as Mg1 counts that element's sites, in the structure's order.", "The formation energy is relative to hcp Mg, ferromagnetic fcc Co (lower in r²SCAN than its usual form) and α-Ga.", "The relaxed crystal is itself among the listed phases, one from the Materials Project.", "r²SCAN puts the magnetic metals Cr, Fe and Co too low in energy beside many of their compounds, so one that has been made can seem unstable, most of all where that element is among its competing phases. In our tests, the formation energies of CoSb, Co₂P, Zr₂Co, HfCo₂, FeGe, FeSi and Cr₃Si lay about 0.1 to 0.2 eV per atom above measured ones, but those of Pt's alloys with Cr or Fe (CrPt₃, FePt, FePt₃ and Fe₃Pt) lay about as far below.", "r²SCAN can give a metal moments that are too large, or that the real one lacks, and can choose the wrong order."], "caution": "Some of these results are doubtful; see the notes after them.", "structure": {"cell": {"a": 9.909, "b": 6.307, "c": 10.736}, "sites": [["Mg", "2a", 0, 0, 0], ["Mg", "2a", 0, 0, 0.4997], ["Mg", "4c", 0.2504, 0, 0.6697], ["Mg", "4c", 0.2558, 0, 0.1675], ["Mg", "4d", 0, 0.2489, 0.2539], ["Mg", "4e", 0.5, 0.2488, 0.2376], ["Mg", "8f", 0.2732, 0.245, 0.9245], ["Co", "2b", 0.5, 0, 0.0083], ["Ga", "2b", 0.5, 0, 0.5029]], "relaxed_in": "r²SCAN", "before_relaxation": {"source": "a calculated one from the Alexandria database", "space_group": "Amm2", "cell": {"a": 10.078, "b": 6.239, "c": 10.691}, "sites": [["Mg", "2a", 0, 0, 0], ["Mg", "2a", 0, 0, 0.4992], ["Mg", "4c", 0.2472, 0, 0.6687], ["Mg", "4c", 0.2568, 0, 0.1666], ["Mg", "4d", 0, 0.2486, 0.2532], ["Mg", "4e", 0.5, 0.2491, 0.2349], ["Mg", "8f", 0.2757, 0.2424, 0.9242], ["Co", "2b", 0.5, 0, 0.0083], ["Ga", "2b", 0.5, 0, 0.5007]]}}, "values": {"formation_energy_eV_per_atom": 0.045, "energy_above_hull_meV_per_atom": 83, "cohesive_energy_eV_per_atom": 1.93, "band_gap_eV": 0.0, "states_at_fermi_level_per_eV_per_atom": 0.36, "unenhanced_sommerfeld_coefficient_mJ_per_K2_per_mol_of_atoms": 0.85, "density_g_per_cm3": 2.32, "volume_Å3_per_atom": 20.97, "magnetic_order": "antiferromagnetic", "kind_of_order_is_decided_in_this_method": false, "net_moment_μB_per_formula_unit": 0.0, "dimensions_of_bonding": 3, "is_polar": true, "nearest_neighbours_Å": {"Mg–Co": 2.87, "Mg–Ga": 2.89, "Mg–Mg": 2.98}, "neighbours": {"Mg1, Mg2 and Mg5": "12 Mg at 3.07 to 3.27 Å [anticuboctahedron]", "Mg3": "11 Mg at 3.03 to 3.15 Å and 1 Ga at 3.05 Å [anticuboctahedron]", "Mg4": "1 Co at 2.96 Å and 11 Mg at 2.98 to 3.20 Å [anticuboctahedron]", "Mg6": "2 Co at 2.92 and 3.31 Å, 2 Ga at 2.98 and 3.25 Å and 8 Mg at 2.98 to 3.17 Å [anticuboctahedron]", "Mg7": "1 Co at 2.87 Å, 1 Ga at 2.89 Å and 10 Mg at 3.01 to 3.27 Å [anticuboctahedron]", "Co": "10 Mg at 2.87 to 3.31 Å and 2 Ga at 3.15 Å [anticuboctahedron]", "Ga": "10 Mg at 2.89 to 3.25 Å and 2 Co at 3.15 Å [anticuboctahedron]"}, "lowest_mixture_of_other_formulas": [{"formula": "Mg", "share_of_atoms": 0.729}, {"formula": "Mg5Ga2", "space_group": "Ibam", "share_of_atoms": 0.146, "formation_energy_eV_per_atom": -0.142, "structure_is_from": "the Materials Project"}, {"formula": "Mg2Co3Ga", "space_group": "R-3m", "share_of_atoms": 0.125, "formation_energy_eV_per_atom": -0.141, "structure_is_from": "our own calculations"}], "energy_above_that_mixture_meV_per_atom": 83}, "notes_on_the_results": {"notes": ["Another structure of this formula, one from the Materials Project in space group Amm2 too but with its atoms arranged differently, lies 6 meV per atom above the crystal.", "The magnetic order is undecided, since the lowest states are too close to rank with confidence."]}, "run_times": {"relaxation_and_ground_state": ["The learned potential PET-OMat, first guess at the structure, which DFT may not use (16 atoms): 9 s on 4 vCPUs (AMD EPYC).", "r²SCAN single point, 2 runs (16 atoms): 21 s (32 k-points, spin-polarised) and 22 s (144 k-points, light settings) on 4 vCPUs (Intel Xeon).", "r²SCAN single point, 11 runs (spin-polarised): from 12 s (16 atoms, 128 k-points, light settings) to 3.0 min (64 atoms, 48 k-points, light settings) on 16 vCPUs, summing to 13 min.", "r²SCAN relaxation, 3 runs (spin-polarised): from 51 s (16 atoms, 640 k-points, 4 steps) to 3.9 min (32 atoms, 320 k-points, 4 steps) on 16 vCPUs, summing to 5.9 min.", "r²SCAN single point with band energies (32 atoms, 320 k-points, bands at 87 k-points, spin-polarised): 3.4 min on 16 vCPUs (Intel Xeon).", "Together these used 5.9 vCPU-hours."]}}